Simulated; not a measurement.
{"formula": "Pt5Au3", "space_group": "Pmmm", "property": "orbital make-up of the electronic states", "method": {"name": "r²SCAN, with Löwdin's projections of the states", "program": "our DFT code", "known_error": "In our tests on 61 crystals, our DFT code and VASP agreed within 0.05 eV on a centre and 1 point on a share nine times in ten, but another choice of orbitals often changes a share by 10 to 60% of itself, and typically moves a centre by 0.1 eV, or by 0.3 for an early metal's d and 0.7 for a metal's p."}, "notes": ["Our DFT code projects the states on free atoms' orbitals, made orthogonal by Löwdin's method, and our own script averages over energy, so counts and shares are approximate.", "A shell's centre is the mean energy of the middle 80% of its filled states, over all its element's atoms, and its marks are the means around their 10% and 90% points. Its count includes its share of the bonds, so a formally empty shell has one too.", "Energies are from the Fermi level, and states are counted down to −12 eV. A shell may have gaps between its marks, so its centre is a mean and needn't be a level. Weight in a distant band can pull a mark far out, and the centre too.", "Densities of states are of both spins, and are converged to about 5%, except beside narrow peaks and in dips. Those at the Fermi level are averaged over about 0.1 eV, so beside a steep edge they take in its tail.", "The rest of the states lies in shells that aren't named, such as most elements' outer s, or in no orbital, as between the atoms. Most metals' empty p shells aren't projected on, so their neighbours' counts and shares take in part of that weight.", "These states are calculated without spin–orbit coupling, which would split Au 5d and Pt 5d."], "values": {"filled_shells": {"Pt 5d": {"electrons_per_atom": 9.0, "centre_eV": -2.86, "lower_mark_eV": -5.8, "upper_mark_eV": -0.5}, "Au 5d": {"electrons_per_atom": 9.7, "centre_eV": -4.26, "lower_mark_eV": -6.3, "upper_mark_eV": -1.4}}, "states_at_the_fermi_level_per_eV_per_atom": 0.97, "mean_states_per_eV_per_atom_in_ranges_from_the_fermi_level": {"−1.5 to 0 eV": 1.4, "−0.3 to 0 eV": 1.23, "0 to 0.3 eV": 0.7, "0 to 1.5 eV": 0.4}, "shares_at_the_fermi_level_percent": {"Pt 5d": 81, "Au 5d": 11, "the rest": 9}, "states_at_the_fermi_level_per_eV_per_atom_of_its_element": {"Pt 5d": 1.26, "Au 5d": 0.28}}, "structure": {"cell": {"a": 2.807, "b": 5.624, "c": 8.144}, "sites": [["Pt", "1a", 0, 0, 0], ["Pt", "4v", 0.5, 0.2465, 0.2451], ["Au", "1c", 0, 0, 0.5], ["Au", "1e", 0, 0.5, 0], ["Au", "1g", 0, 0.5, 0.5]], "relaxed_in": "r²SCAN", "starting_structure": "a calculated one from the Alexandria database"}, "ground_state": {"method": "r²SCAN", "program": "our DFT code", "energy_above_hull_meV_per_atom": 61, "magnetic_order": "none"}, "notes_on_the_results": {"notes": ["Within 1.5 eV of the Fermi level the density of states, per eV and atom and averaged over about 0.1 eV, is highest (1.66) at −1.15 eV. Within 1.5 eV of the Fermi level it is lowest (0.24) at the upper end of that range."]}, "run_times": {"this_property": ["Our DFT code, r²SCAN single point with density of states (8 atoms, 455 k-points, 2,208-point k-mesh for the density of states): 35 s on 16 vCPUs (Intel Xeon)."]}}